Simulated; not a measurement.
{"formula": "La3Pt3Bi4", "space_group": "I-43d", "property": "Raman spectrum", "method": {"name": "harmonic modes at Γ, from force constants by displacements in r²SCAN+rVV10", "program": "The DFT code, with our own scripts for the modes and their symmetries", "known_error": "In our tests on 8 metals, half of 23 measured Raman lines were met within 2.1%, but three were 13 to 15% off."}, "notes": ["Only a few kinds of bond are examined in naming a mode's motion, so it may also stretch others.", "The lines' areas aren't calculated.", "The k-points can move a metal's low modes far: in our tests a denser mesh raised one by half in one metal, and made a large imaginary one real in another.", "The vibrations are calculated without spin–orbit coupling, which can shift them with such heavy atoms."], "caution": "Some of these results are doubtful; see the notes after them.", "structure": {"cell": {"a": 10.172}, "sites": [["La", "12a", 0.375, 0, 0.25], ["Pt", "12b", 0.875, 0, 0.25], ["Bi", "16c", 0.0845, 0.0845, 0.0845]], "relaxed_in": "r²SCAN+rVV10", "starting_structure": "a calculated one from the Materials Project"}, "values": {"lines_allowed_by_symmetry": 13, "strongest_line_cm-1": null, "strongest_line_percent_of_area": null, "strongest_line_efficiency_1e-9_per_cm_per_sr": null, "total_efficiency_1e-9_per_cm_per_sr": null, "lines": [{"frequency_cm-1": 38, "symmetry": "T2", "kinetic_energy_and_motion": "Pt 53%, Bi 28%, La 19%"}, {"frequency_cm-1": 45, "symmetry": "E", "kinetic_energy_and_motion": "Pt 57%, Bi 41%"}, {"frequency_cm-1": 55, "symmetry": "T2", "kinetic_energy_and_motion": "Pt 53%, Bi 46%"}, {"frequency_cm-1": 67, "symmetry": "T2", "kinetic_energy_and_motion": "Bi 56%, Pt 29%"}, {"frequency_cm-1": 69, "symmetry": "A1", "kinetic_energy_and_motion": "Bi 100%"}, {"frequency_cm-1": 69, "symmetry": "E", "kinetic_energy_and_motion": "La 53%, Bi 45%"}, {"frequency_cm-1": 86, "symmetry": "T2", "kinetic_energy_and_motion": "Pt 53%, Bi 26%, La 21%; stretches Pt–Bi"}, {"frequency_cm-1": 93, "symmetry": "T2", "kinetic_energy_and_motion": "La 92%"}, {"frequency_cm-1": 107, "symmetry": "T2", "kinetic_energy_and_motion": "La 48%, Bi 43%"}, {"frequency_cm-1": 111, "symmetry": "E", "kinetic_energy_and_motion": "Bi 55%, La 45%"}, {"frequency_cm-1": 113, "symmetry": "T2", "kinetic_energy_and_motion": "La 59%, Pt 30%"}, {"frequency_cm-1": 123, "symmetry": "E", "kinetic_energy_and_motion": "Bi 59%, Pt 41%; stretches Pt–Bi"}, {"frequency_cm-1": 128, "symmetry": "T2", "kinetic_energy_and_motion": "Bi 44%, Pt 33%, La 23%; stretches Pt–Bi"}], "optical_modes_by_where_symmetry_allows_them": {"Raman": "A1 + 4E", "Raman and infrared": "8T2", "neither Raman nor infrared": "3A2 + 7T1"}}, "ground_state": {"method": "r²SCAN+rVV10", "program": "dft", "energy_above_hull_meV_per_atom": 9, "magnetic_order": "none"}, "notes_on_the_results": {"notes": ["In r²SCAN+rVV10 the crystal has no gap, so any laser would be in resonance.", "A separate calculation of its harmonic spectrum, by frozen waves, found no imaginary mode at its own wavevectors."]}, "run_times": {"this_property": ["r²SCAN+rVV10 finite-difference Γ-point phonons with their ground state (20 atoms, 6×6×6 k-mesh): 15 min on 16 vCPUs (Intel Xeon)."]}}